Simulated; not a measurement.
{"formula": "CuNiRhS4", "space_group": "Imma", "property": "orbital make-up of the electronic states", "method": {"name": "r²SCAN, with Löwdin's projections of the states", "program": "our DFT code", "known_error": "In our tests on 61 crystals, our DFT code and VASP agreed within 0.05 eV on a centre and 1 point on a share nine times in ten, but another choice of orbitals often changes a share by 10 to 60% of itself, and typically moves a centre by 0.1 eV, or by 0.3 for an early metal's d and 0.7 for a metal's p."}, "notes": ["Our DFT code projects the states on free atoms' orbitals, made orthogonal by Löwdin's method, and our own script averages over energy, so counts and shares are approximate.", "A shell's centre is the mean energy of the middle 80% of its filled states, over all its element's atoms, and its marks are the means around their 10% and 90% points. Its count includes its share of the bonds, so a formally empty shell has one too.", "Energies are from the Fermi level, and states are counted down to −12 eV, or −17 for S 3p. A shell may have gaps between its marks, so its centre is a mean and needn't be a level. Weight in a distant band can pull a mark far out, and the centre too.", "Densities of states are of both spins, and are converged to about 5%, except beside narrow peaks and in dips. Those at the Fermi level are averaged over about 0.1 eV, so beside a steep edge they take in its tail.", "The rest of the states lies in shells that aren't named, such as most elements' outer s, or in no orbital, as between the atoms. Most metals' empty p shells aren't projected on, so their neighbours' counts and shares take in part of that weight."], "values": {"filled_shells": {"Cu 3d": {"electrons_per_atom": 9.6, "centre_eV": -2.56, "lower_mark_eV": -4.4, "upper_mark_eV": -1.3}, "Ni 3d": {"electrons_per_atom": 8.5, "centre_eV": -3.0, "lower_mark_eV": -4.9, "upper_mark_eV": -1.7}, "Rh 4d": {"electrons_per_atom": 7.8, "centre_eV": -2.93, "lower_mark_eV": -5.7, "upper_mark_eV": -0.9}, "S 3p": {"electrons_per_atom": 4.5, "centre_eV": -4.0, "lower_mark_eV": -6.3, "upper_mark_eV": -0.9}}, "states_at_the_fermi_level_per_eV_per_atom": 0.31, "mean_states_per_eV_per_atom_in_ranges_from_the_fermi_level": {"−1.5 to 0 eV": 0.66, "−0.3 to 0 eV": 0.58, "0 to 0.3 eV": 0.28, "0 to 1.5 eV": 0.4}, "shares_at_the_fermi_level_percent": {"S 3p": 61, "Cu 3d": 15, "Ni 3d": 11, "Rh 4d": 9, "the rest": 4}, "states_at_the_fermi_level_per_eV_per_atom_of_its_element": {"Cu 3d": 0.33, "Ni 3d": 0.23, "Rh 4d": 0.19, "S 3p": 0.33}}, "structure": {"cell": {"a": 6.835, "b": 6.874, "c": 9.653}, "sites": [["Cu", "4e", 0, 0.25, 0.6239], ["Ni", "4c", 0.25, 0.25, 0.25], ["Rh", "4a", 0, 0, 0], ["S", "8h", 0, 0.0265, 0.2435], ["S", "8i", 0.2328, 0.25, 0.0142]], "relaxed_in": "r²SCAN", "starting_structure": "a calculated one from the Alexandria database"}, "ground_state": {"method": "r²SCAN", "program": "our DFT code", "energy_above_hull_meV_per_atom": 0, "magnetic_order": "none"}, "notes_on_the_results": {"notes": ["Within 1.5 eV of the Fermi level the density of states, per eV and atom and averaged over about 0.1 eV, is highest (1.03) at −1.45 eV. Within 1.5 eV of the Fermi level it is lowest (0.18) at +1.45 eV."]}, "run_times": {"this_property": ["Our DFT code, r²SCAN single point with density of states (14 atoms, 7×7×7 k-mesh, 12×12×12 k-mesh for the density of states): 43 s on 16 vCPUs (AMD EPYC)."]}}